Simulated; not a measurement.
{"formula": "SrSn2Se3", "space_group": "Immm", "property": "relaxed structure and formation energy", "method": {"name": "r²SCAN+rVV10", "program": "dft", "known_error": "On compounds with a large volume per atom in our tests, it missed measured formation enthalpies by 0.06 eV per atom and volumes by 1.7% on average. Its competing phases and elements may have used one too. Put on one zero, their energies agreed within 0.13 meV per atom in nine of ten, but about one magnetic run in fifty ended in another state."}, "notes": ["A learned potential took the relaxation's first steps, and DFT finished it. No distortion of lower symmetry was looked for, except any that an order of spins or orbitals brings, so the crystal may be unstable against one.", "The values with spin–orbit coupling rest on a further run, with no atom moved. All the others leave it out.", "The hull is built from a list of measured and predicted phases of these elements, in the same method. Most of those were relaxed by a learned potential and then loosely by DFT, which in a few left the potential's cell as it was.", "A label such as Se1 counts that element's sites, in the structure's order.", "The formation energy is relative to fcc Sr (ferromagnetic in r²SCAN+rVV10, unlike the real metal; the moments lower that metal by about 8 meV per Sr atom), grey Sn and trigonal Se.", "Our list of phases has no other structure of this formula, so none was compared."], "caution": "Some of these results are doubtful; see the notes after them.", "values": {"formation_energy_eV_per_atom": -1.059, "energy_above_hull_meV_per_atom": 56, "cohesive_energy_eV_per_atom": 3.89, "band_gap_eV": 0.7, "gap_is_direct": false, "least_direct_gap_eV": 0.88, "density_g_per_cm3": 5.5, "volume_Å3_per_atom": 28.28, "magnetic_order": "none", "formation_energy_with_spin_orbit_eV_per_atom": -1.05, "band_gap_with_spin_orbit_eV": 0.67, "least_direct_gap_with_spin_orbit_eV": 0.73, "dimensions_of_bonding": 3, "is_polar": false, "nearest_neighbours_Å": {"Sn–Se": 3.02, "Sr–Se": 3.04}, "neighbours": {"Sr": "6 Se (2 at 3.04 and 4 at 3.09 Å) [SrSe₆ octahedron]", "Sn": "6 Se (2 at 3.02 and 4 at 3.04 Å) [SnSe₆ octahedron]", "Se1": "2 Sr at 3.04 Å and 4 Sn at 3.04 Å", "Se2": "4 Sn (2 at 3.02 and 2 at 3.04 Å) and 2 Sr at 3.09 Å"}, "lowest_mixture_of_other_formulas": [{"formula": "SnSe", "space_group": "Pnma", "share_of_atoms": 0.667, "formation_energy_eV_per_atom": -0.478, "structure_is_from": "the Materials Project"}, {"formula": "SrSe", "space_group": "Fm-3m", "share_of_atoms": 0.333, "formation_energy_eV_per_atom": -2.388, "structure_is_from": "the Materials Project"}], "energy_above_that_mixture_meV_per_atom": 56}, "structure": {"cell": {"a": 4.309, "b": 6.078, "c": 12.957}, "sites": [["Sr", "2a", 0, 0, 0], ["Sn", "4i", 0, 0, 0.3343], ["Se", "2d", 0.5, 0, 0.5], ["Se", "4j", 0.5, 0, 0.1714]], "relaxed_in": "r²SCAN+rVV10", "before_relaxation": {"source": "a calculated one from the Alexandria database", "space_group": "Immm", "cell": {"a": 4.358, "b": 6.132, "c": 13.095}, "sites": [["Sr", "2a", 0, 0, 0], ["Sn", "4i", 0, 0, 0.3345], ["Se", "2d", 0.5, 0, 0.5], ["Se", "4j", 0.5, 0, 0.1709]]}}, "notes_on_the_results": {"notes": ["Through its 6 Se, Sr shares edges with 2 Sr and 10 Sn, and corners with 2 Sr (Sr–Se–Sr 180°) and 4 Sn. Through its 6 Se, Sn shares edges with 5 Sr and 7 Sn, and corners with 2 Sr and 4 Sn (Sn–Se–Sn 177 to 180°).", "The relaxed crystal is itself among the listed phases, one from Alexandria.", "No moments survive from a start with parallel spins.", "The band gap is indirect, from a point near k = (0, 0.56, 0) to the zone-boundary point k = (0.5, 0.5, 0). The least direct gap lies at a point near k = (0, 0.56, 0.07). Here k is in the reciprocal axes of the conventional cell.", "At its size, the gap in r²SCAN+rVV10 is typically 20 to 40% too narrow, by our tests, and can be under half the real one."]}, "run_times": {"relaxation_and_ground_state": ["The learned potential PET-MAD, first guess at the structure, which DFT may not use (6 atoms): 11 s on 4 vCPUs (Intel Xeon).", "r²SCAN+rVV10 single point, 2 runs (6 atoms): 7 s (64 k-points) and 9 s (48 k-points, spin-polarised) on 4 vCPUs (AMD EPYC).", "r²SCAN+rVV10 relaxation (6 atoms, 48 k-points, 5 steps): 11 s on 4 vCPUs (AMD EPYC).", "r²SCAN+rVV10 relaxation (6 atoms, 240 k-points, 5 steps): 11 s on 16 vCPUs (AMD EPYC).", "r²SCAN+rVV10 single point with band energies (6 atoms, 135 k-points, bands at 138 k-points): 7 s on 16 vCPUs (AMD EPYC).", "r²SCAN+rVV10 single point with band energies, 4 runs (6 atoms, 135 k-points): from 9 s (bands at 25 k-points) to 12 s (bands at 74 k-points) on 4 vCPUs (AMD EPYC), summing to 41 s.", "r²SCAN+rVV10+SOC single point with band energies (6 atoms, 64 k-points, bands at 12 k-points): 10 s on 16 vCPUs (AMD EPYC).", "Together these used 13 vCPU-minutes."]}}